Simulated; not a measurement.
{"title": "The resistivity that dilute Ge adds to Al", "method": "Plane-wave PAW DFT in our DFT code, at 570 eV with a Fermi–Dirac smearing of 0.1 eV. In a small cell of 64 sites, r²SCAN relaxed each defect from one or more shaken starts with no symmetry, and the lowest end was searched for lower electronic and magnetic states in each functional but LAK, which is run without spin, and only where r²SCAN finds no moment. A moment that gains under 0.01 eV is dropped. That form, and up to two within 0.2 eV of it, were then relaxed with their symmetry held in a large cell of 216 sites at the crystal's own lattice, which chose between them. The resistivity is that of a lone defect in the infinite metal, to all orders in the large cell's self-consistent potential (on 4×4×4 k-points), and is averaged over its equivalent sites and orientations. One at.% is one defect for each 100 of the crystal's atoms. PBEsol, RPBE and LAK take the same structure, scaled to their own volume of the crystal. It's the cold, dilute limit, with no phonons, clusters or Kondo effect, and with no spin–orbit coupling unless that is named.", "our tests": "In our r²SCAN tests on about ten symmetric defects in six good metals, a denser mesh or a smearing of 0.04 eV changed the resistivity by at most 2%, and a cell of half the size by at most 4% (or 5% for one very weak scatterer). On 28 impurities' places, about twice as many fresh starts of the same kinds found nothing lower by more than about 0.01 eV, but other kinds of start often did. The functionals' spread is no bound on the error. Where H, B, C, N, O, F, P, S, Cl or Ar stands for a host atom, it was also searched from farther off that site. That found a lower form or pair at about one site in five, as their records say. Other guests had that search only in a few roomy hosts. About 600 of the searched sites also had a wider search in VASP, which led to a still lower form or pair at about 4% of them, so some of the rest probably have one too.", "lab check": "This method passed its lab check on elemental metals. The main method differed from the measured residual resistivities of 67 solutes and vacancies, in 12 elemental metals, by 30% on average, where our limit for passing is 35%. The 6 vacancies were off by a factor of 1.6 on average (5 too high), and the 12 solutes in cobalt by a factor of 1.6 on average (11 too low). The worst was a magnetic solute, too low by a factor of 4.9 in r²SCAN, but within a quarter in three other functionals. The main method differed from 6 less certain values, among them Ru's only two, by a factor of 2.3 on average. We found no measurement for Rh, Ir or a compound.", "host": {"formula": "Al", "structure": "fcc", "space group": "Fm-3m (225)", "a, b and c in r²SCAN, Å": [3.995, 3.995, 3.995]}, "defects": [{"defect": "Ge on the Al site", "the added resistivity in the dilute limit, in µΩ·cm per at.%, as a mean over directions": {"r²SCAN": 0.939, "PBEsol": 0.746, "RPBE": 0.735, "LAK": 0.914}, "the methods' range, as % of their mean": 24, "that resistivity from the small cell, in r²SCAN": {"relaxed": 0.942, "with the host's atoms left on their sites": 0.95}, "the relaxed defect, in r²SCAN": {"nearest atoms' distances from it, Å (and those of their sites in the perfect crystal)": ["12 Al at 2.84 (2.83)"], "largest move of a host atom, Å": 0.02, "swelling of the crystal at a fixed number of sites, Å³, from the stress": 2.1}, "search": {"starts": 1}}], "series": ["The resistivity of Ge in place of an atom in conductors for wiring", "The resistivity of foreign atoms on the Al site of Al"], "structures, in r²SCAN": {"crystal": {"primitive vectors, Å": [[0.0, 1.9977, 1.9977], [1.9977, 0.0, 1.9977], [1.9977, 1.9977, 0.0]], "atoms, Å": ["Al 0 0 0"], "supercell, in primitive vectors": [[6, 0, 0], [0, 6, 0], [0, 0, 6]]}, "Ge on the Al site": {"place in the crystal, Å": [0.0, 0.0, 0.0], "nearest atoms, from there": ["Ge 0 0 0", "Al 2.009 2.009 0", "Al -2.009 -2.009 0", "Al 2.009 0 2.009", "Al 0 -2.009 2.009", "Al -2.009 0 -2.009", "Al 0 2.009 -2.009", "Al 0 2.009 2.009", "Al -2.009 0 2.009", "Al -2.009 2.009 0", "Al 0 -2.009 -2.009", "Al 2.009 0 -2.009", "Al 2.009 -2.009 0", "Al 0 0 3.989", "Al 0 3.989 0", "Al -3.989 0 0", "Al 3.989 0 0", "Al 0 -3.989 0", "Al 0 0 -3.989"]}}, "run_times": ["r²SCAN relaxation of the perfect crystal in our DFT code (1 atoms): 3 s on 8 vCPUs (AMD EPYC).", "r²SCAN relaxations from several starts, without symmetry, in our DFT code (64 atoms): 79 s on 16 vCPUs (AMD EPYC).", "r²SCAN search for lower electronic states in our DFT code (64 atoms): 96 s on 16 vCPUs (Intel Xeon).", "PBEsol stresses of the perfect crystal, for its volume, in our DFT code (1 atoms): 5 s on 8 vCPUs (AMD EPYC).", "PBEsol search for lower electronic states in our DFT code (64 atoms): 35 s on 16 vCPUs (AMD EPYC).", "RPBE stresses of the perfect crystal, for its volume, in our DFT code (1 atoms): 6 s on 8 vCPUs (AMD EPYC).", "RPBE search for lower electronic states in our DFT code (64 atoms): 54 s on 16 vCPUs (Intel Xeon 6975P-C).", "r²SCAN relaxation in our DFT code (216 atoms): 45 s on 16 vCPUs (AMD EPYC).", "r²SCAN residual resistivity in our DFT code, 3 runs (64 to 216 atoms): 38 to 250 s each on 16 vCPUs (AMD EPYC, AMD EPYC 9755, Intel Xeon 6975P-C).", "PBEsol residual resistivity in our DFT code (216 atoms): 101 s on 16 vCPUs (AMD EPYC).", "RPBE residual resistivity in our DFT code (216 atoms): 116 s on 16 vCPUs (AMD EPYC).", "LAK stresses of the perfect crystal, for its volume, in our DFT code (1 atoms): 6 s on 8 vCPUs (AMD EPYC).", "LAK residual resistivity in our DFT code (216 atoms): 137 s on 16 vCPUs (AMD EPYC 9R45).", "r²SCAN single point on the perfect supercell in our DFT code, 2 runs (64 to 216 atoms): 6 to 13 s each on 16 vCPUs (AMD EPYC).", "PBEsol single point on the perfect supercell in our DFT code (216 atoms): 13 s on 16 vCPUs (AMD EPYC).", "RPBE single point on the perfect supercell in our DFT code (216 atoms): 14 s on 16 vCPUs (AMD EPYC).", "r²SCAN stresses of the perfect crystal, for its volume, in our DFT code (1 atoms): 4 s on 8 vCPUs (AMD EPYC)."]}